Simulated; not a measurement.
{"formula": "Sr3MgOs2O9", "space_group": "P-3m1", "property": "orbital make-up of the electronic states", "method": {"name": "r²SCAN, with Löwdin's projections of the states", "program": "our DFT code", "known_error": "In our tests on 61 crystals, our DFT code and VASP agreed within 0.05 eV on a centre and 1 point on a share nine times in ten, but another choice of orbitals often changes a share by 10 to 60% of itself, and typically moves a centre by 0.1 eV, or by 0.3 for an early metal's d and 0.7 for a metal's p."}, "notes": ["Our DFT code projects the states on free atoms' orbitals, made orthogonal by Löwdin's method, and our own script averages over energy, so counts and shares are approximate.", "A shell's centre is the mean energy of the middle 80% of its filled states, over all its element's atoms, and its marks are the means around their 10% and 90% points. Its count includes its share of the bonds, so a formally empty shell has one too.", "What a shell has below the lowest energy that is counted, as in the 2s bands of N, O and F, is left out, so its count can be short.", "Energies are from the valence-band top, and states are counted down to −12 eV. A shell may have gaps between its marks, so its centre is a mean and needn't be a level. Weight in a distant band can pull a mark far out, and the centre too.", "The shares of the highest filled and the lowest empty state are means over any states that are degenerate with them. Those within 0.3 eV can differ, since a flatter band nearby can outweigh that state.", "The rest of the states lies in shells that aren't named, such as most elements' outer s, or in no orbital, as between the atoms. Most metals' empty p shells aren't projected on, so their neighbours' counts and shares take in part of that weight.", "The empty d shell of Sr is projected on for the shares, and not for the counts.", "The d shell of Sr is wide enough to take in part of the neighbours' states, so its weight in the filled states can be too high.", "These states are calculated without spin–orbit coupling, which would split Os 5d.", "The remaining notes are on the crystal's structure and ground state.", "With spin–orbit coupling a gap in r²SCAN is usually too narrow, so it needn't be nearer the real one than the gap without.", "The magnetic orders were compared without spin–orbit coupling, which is strong on Os, and can change which is lowest.", "r²SCAN can choose the wrong magnetic order, or give one to a crystal that really has none."], "caution": "The crystal's structure or ground state is in some doubt; see the notes after the results.", "structure": {"cell": {"a": 5.582, "c": 6.839}, "sites": [["Sr", "1a", 0, 0, 0], ["Sr", "2d", "1/3", "2/3", 0.345], ["Mg", "1b", 0, 0, 0.5], ["Os", "2d", "1/3", "2/3", 0.8322], ["O", "3e", 0.5, 0, 0], ["O", "6i", 0.1712, 0.8288, 0.6726]], "relaxed_in": "r²SCAN", "starting_structure": "a calculated one from the Alexandria database"}, "values": {"filled_shells": {"Os 5d": {"electrons_per_atom": 5.3, "centre_eV": -4.78, "lower_mark_eV": -7.6, "upper_mark_eV": -0.3}, "O 2p": {"electrons_per_atom": 5.1, "centre_eV": -3.93, "lower_mark_eV": -7.0, "upper_mark_eV": -1.7}}, "shares_within_0.3_eV_of_the_valence_band_top_percent": {"O 2p": 47, "Os 5d": 47, "Sr 4d": 3, "the rest": 2}, "shares_within_0.3_eV_of_the_conduction_band_bottom_percent": {"Os 5d": 63, "O 2p": 29, "Sr 4d": 5, "the rest": 3}, "shares_of_the_highest_filled_state_percent": {"O 2p": 50, "Os 5d": 47, "Sr 4d": 2, "the rest": 2}, "shares_of_the_lowest_empty_state_percent": {"Os 5d": 67, "O 2p": 23, "Sr 4d": 7, "the rest": 3}}, "ground_state": {"method": "r²SCAN", "program": "our DFT code", "energy_above_hull_meV_per_atom": 0, "magnetic_order": "antiferromagnetic"}, "notes_on_the_results": {"notes": ["The remaining notes are on the crystal's structure and ground state.", "Without a U, the gap in r²SCAN of a compound with moments on an open d shell can be several times too narrow."]}, "run_times": {"this_property": ["Our DFT code, r²SCAN single point with density of states, 2 runs (15 atoms, 100 k-points, 1,152-point k-mesh for the density of states, spin-polarised): 72 to 88 s each on 16 vCPUs (Intel Xeon).", "Of these, the runs added for the analysis of the shells (methods run: r²SCAN) used 23 vCPU-minutes.", "Of these, the runs added for the analysis of the band edges (methods run: r²SCAN) used 19 vCPU-minutes.", "A calculation may also rest on runs that weren't added for it."]}}